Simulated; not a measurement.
{"formula": "CdAl4Sb4S", "space_group": "R3m", "property": "point defect", "of": {"defect": "O on Sb's site", "site": ["Sb", "3a", 0, 0, 0.9475]}, "method": {"name": "r²SCAN+rVV10 supercell at one k-point, searched from several starting structures in PBEsol, corrected for its size, and set against HSE06's band edges", "program": "VASP 6.6.1, with our DFT code for the band edges and the permittivity, and pydefect 0.10.1 for the correction"}, "notes": ["Charges from +1 to −3 were calculated, in a supercell of 70 atoms whose images lie 11.4 Å apart. There, at one mean-value k-point, away from Γ, VASP relaxed 22 defect structures with PBEsol, and then, with r²SCAN+rVV10, the best at each charge that the defect held. A relaxation stops, often at its first step in the second functional, once it is predicted to gain under 4 meV more in the first or 8 meV in the second, and that gain is counted. One that runs out of steps may have up to 50 meV left. The size correction (after Kumagai and Oba) uses a static permittivity of 11.3. Of three sites it is on the one that is lowest at a charge of +1, by 0.27 and 0.80 eV in PBEsol. Its other charges were started only there, and on another site its levels may differ. Of the four sites that Sb has, only three were calculated.", "O₂ is taken as no richer than at 1000 K and 1 bar, and all else is at 0 K.", "The remaining notes are on the crystal's structure and ground state.", "Without spin–orbit coupling, a narrow gap in r²SCAN+rVV10 of a compound of Sb, Te, Hg or Tl can be too wide as well as too narrow.", "With spin–orbit coupling a gap in r²SCAN+rVV10 is usually too narrow, so it needn't be nearer the real one than the gap without."], "caution": "Some of these results are doubtful; see the notes after them.", "values": {"host_band_gap_eV": 1.34, "stable_charges": [1, -1], "transition_levels": [{"charges": "+1/-1", "above_valence_band_eV": 0.53, "below_conduction_band_eV": 0.82}], "formation_energy_with_fermi_level_at_valence_band_top_eV": {"+1": 2.71, "0": 3.49, "-1": 3.76, "-2": 5.82}, "formation_energy_with_fermi_level_in_mid_gap_eV": 3.09, "growth_for_these_energies": {"favours_the_defect": "most", "chemical_potentials_from_elements_at_0_K_eV": {"O": -5.41, "Sb": -0.16}, "in_equilibrium_with": ["the phases into which the crystal would decompose, in its place", "elemental Cd", "solid AlSb from the Materials Project", "solid CdSb from the Materials Project", "solid Al₂O₃ from the Materials Project"]}, "capture_of_a_carrier": {"charge_before": 0, "captures": "hole", "zero_phonon_line_eV": 0.78, "relaxation_energy_eV": 0.61, "mean_phonon_energy_meV": 22, "huang_rhys_factor": 28.0, "classical_barrier_to_nonradiative_capture_eV": 0.01, "emission_peak_if_radiative_eV": null, "emission_width_at_300_K_eV": null}}, "structure": {"cell": {"a": 4.325, "c": 52.529}, "sites": [["Cd", "3a", 0, 0, 0], ["Al", "3a", 0, 0, 0.1961], ["Al", "3a", 0, 0, 0.3936], ["Al", "3a", 0, 0, 0.5973], ["Al", "3a", 0, 0, 0.7948], ["Sb", "3a", 0, 0, 0.1452], ["Sb", "3a", 0, 0, 0.5465], ["Sb", "3a", 0, 0, 0.744], ["Sb", "3a", 0, 0, 0.9475], ["S", "3a", 0, 0, 0.3504]], "relaxed_in": "r²SCAN+rVV10", "starting_structure": "a calculated one, made by putting other elements into a structure from the Materials Project or the Crystallography Open Database and relaxing it with the learned potential PET-OMat"}, "ground_state": {"method": "r²SCAN+rVV10", "program": "our DFT code", "energy_above_hull_meV_per_atom": 16, "magnetic_order": "none"}, "notes_on_the_results": {"notes": ["Aligned by the mean electrostatic potential, HSE06's valence-band top lies 0.20 eV below r²SCAN+rVV10's, and its conduction-band bottom 0.17 eV above r²SCAN+rVV10's, whose gap is 0.97 eV with the supercell's settings. These values leave out spin–orbit coupling, which narrows the ground state's gap by 0.20 eV. Unless it is said below, a deep level stays put while those edges move, so its depth changes by that edge's shift.", "The level (+1/−1) takes more than one electron at once (negative U), and there the charge 0 lies 0.25 eV higher.", "At a charge of +1, it has 3 Al at 1.93 Å, where Sb had 3 Al at 2.65 Å and 1 Cd at 2.76 Å (of which 1 Cd is now 4.26 Å away), and lies 0.7 Å off the site, and one Cd atom has moved 0.8 Å away from the defect's site. At a charge of −1, it has 2 Al at 1.74 Å, where Sb had 3 Al at 2.65 Å and 1 Cd at 2.76 Å (of which 1 Cd is now 3.05 Å away and 1 Al is now 3.39 Å away), and lies 1.1 Å off the site, and one Cd atom has moved 1.4 Å off its site.", "These energies put the crystal 16 meV per atom above its competing phases of other formulas, which is within the functional's error, so it is taken as level with them, which narrows the chemical potentials' range or fixes them.", "At a charge of 0 the defect can capture a hole from the valence-band top, which frees 0.78 eV. The atoms then move, by 9.6 amu^½ Å in mass-weighted distance, and give 0.61 eV to phonons, so the emission peaks at 0.17 eV. Of that relaxation, 0.04 eV is the correction for the cell's size, mostly for the ions' polarisation beyond it. The motion and its forces are only those within the cell. By the forces that set off that motion, the phonons' mean energy is 22 meV, and so the Huang–Rhys factor is 28. That makes the band 0.27 eV wide at half its height in the cold, and 0.43 eV at 300 K. The two states' parabolas cross 0.01 eV up, which is the classical barrier to capture without light. Any error in HSE06's gap passes into these energies. This capture is at the level (+1/0), 0.78 eV above the valence-band top and 0.56 eV below the conduction-band bottom. That isn't among the levels above, since the state at a charge of 0 misses being stable by 0.25 eV where it comes nearest. In that state, with one unpaired electron and 44% of the atoms' spin on one Cd, it has 3 Al at 1.92 Å, where Sb had 3 Al at 2.65 Å and 1 Cd at 2.76 Å (of which 1 Cd is now 3.42 Å away), and lies 0.7 Å off the site. Stiff modes rule the phonons' mean energy, so the Huang–Rhys factor is a lower bound. By these energies so much of what the capture frees goes to phonons that it would hardly give light, so its peak and width are only for information. In our tests in GaN, this method's emission peaks were 0.15 to 0.9 eV too low.", "With the Fermi level at the valence-band top, the formation energy is 7.50 eV at a charge of −3. By these runs that charge is never stable, and in a larger cell the defect may not keep it.", "At a charge of −2, where it isn't stable, the last carriers may be the band's own, which only so small a cell holds near the defect. Only the nearest neighbours are listed, so longer bonds may be left out."], "on_the_method": {"known_error": "Twenty donors' levels were 0.15 eV from measured ones on average, but the seven deeper than 0.1 eV were 0.4 off and the worst 1.4; formation energies were 0.5 eV off for Schottky and Frenkel pairs, nearly all in halides, and a like calculation of neutral oxygen vacancies was 0.8 eV off."}}, "run_times": {"this_property": ["Our DFT code, r²SCAN single point, 2 runs (10 atoms): 10 s (49 k-points) and 15 s (169 k-points) on 4 vCPUs (AMD EPYC).", "Our DFT code, r²SCAN single point with band energies, 2 runs (10 atoms, 49 k-points): 8 s (bands at 3 k-points) and 13 s (bands at 28 k-points) on 4 vCPUs (AMD EPYC).", "Our DFT code, HSE06 single point (10 atoms, 64 k-points): 55 s on 16 vCPUs (Intel Xeon).", "Our DFT code, r²SCAN single point with band energies (10 atoms, 100 k-points, bands at 4 k-points): 16 s on 4 vCPUs (Intel Xeon Platinum 8124M).", "Our DFT code, r²SCAN DFPT Γ-point phonons, permittivity and Born charges with their ground state (10 atoms, 100 k-points, 200-point k-mesh for the density and further k-points of its own for the field's response): 5.7 min on 4 vCPUs (Intel Xeon 6975P-C).", "pydefect, finite-size charge corrections, 28 runs: 1 to 4 s each on 4 vCPUs, summing to 65 s.", "Its runs, timed or not, include those on the perfect crystal, and any on an element, but not those behind its hull of competing phases."]}}